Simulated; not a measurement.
{"formula": "NiI2", "space_group": "R-3m", "property": "the electronic and static permittivities, Born charges and optical vibrations at Γ", "method": {"name": "the dielectric response, starting from the crystal as relaxed in r²SCANh", "program": "our DFT code", "run_in": "r²SCAN+rVV10, with HSE06's ε∞", "as_run": ["A magnet's response isn't set up here in r²SCANh, so the crystal was relaxed again in r²SCAN+rVV10. Its cell is then 7.1% smaller, and its gap on the k-mesh is 1.15 eV."], "in_general": "Perturbation theory gives the electronic permittivity and, except in most magnets, the Born charges. Where it can't take the ground state's functional, another stands in. Harmonic vibrations give the ions' part. Against measurements, r²SCAN's electronic permittivity was typically 5% off (HSE06's 2%), at worst 31% high or 66% low, and the top frequency 3%. Across 120 crystals, r²SCAN's static permittivity was typically 4% off below 20, and 21% above. Our DFT code gives the electrons' response and force constants. A repeat uses VASP. Our own scripts take slopes where runs give only forces or Berry phases, impose symmetry and sum rules, find the modes, and apply Gonze and Lee's formulas."}, "structure": {"cell": {"a": 3.965, "c": 20.804}, "sites": [["Ni", "3a", 0, 0, 0], ["I", "6c", 0, 0, 0.2592]], "relaxed_in": "r²SCANh", "starting_structure": "a calculated one from the Materials Project"}, "values": {"electronic_permittivity": "5.64 (in HSE06, on the structure from r²SCAN+rVV10)", "static_permittivity": 7.0, "refractive_index": "2.375 (in HSE06, on the structure from r²SCAN+rVV10)", "birefringence": "0.323 (in HSE06, on the structure from r²SCAN+rVV10)", "lowest_optical_vibration_at_Γ_in_cm⁻¹": "78 (in r²SCAN+rVV10)", "highest_vibration_at_Γ_without_the_longitudinal_shift_in_cm⁻¹": "178 (in r²SCAN+rVV10)", "highest_vibration_at_Γ_with_the_longitudinal_shift_in_cm⁻¹": 182}, "notes_on_the_results": {"notes": ["A magnet's response isn't set up here in r²SCANh, so the crystal was relaxed again in r²SCAN+rVV10. Its cell is then 7.1% smaller, and its gap on the k-mesh is 1.15 eV.", "Our DFT code calculated the vibrations at Γ and the Born charges in r²SCAN+rVV10, from the forces and the Berry phases with atoms moved, for the relaxed crystal, in its magnetic order. Perturbation theory here doesn't take that functional with spin, so the electronic permittivity is HSE06's, on the same structure. The field's k-mesh was a little too coarse. So the response is corrected by half of the change that PBEsol+U shows from that mesh to a converged one, since HSE06's electronic permittivity changed by about that share in our tests. Uncorrected, its mean is 5.59. In our tests HSE06's electronic permittivity was 5% below the measured one in MnO, and 7 to 25% below PBEsol+U's in four oxides.", "Electronic permittivity ε∞, with the ions held: 6.14 in the plane of a and b and 4.64 along c, with a mean of 5.64. Well below the gap and above the vibrations, the mean gives a refractive index of 2.375, and the birefringence is 0.323, with the lower index for a field along c.", "Born charges in e, as means over directions: Ni +1.56 (principal values +0.77, +1.95 and +1.95), I −0.78 (principal values −0.97, −0.97 and −0.39).", "Static permittivity, with the ions free and the cell held: 8.09 in the plane of a and b and 4.86 along c, with a mean of 7.01. Of the 1.38 that the ions add to the mean, 1.30 comes from the vibration at 151 cm⁻¹ (kinetic energy 81% Ni and 19% I). The polar vibrations' mean frequency, weighted by what each adds and taken over inverse squares, is 152 cm⁻¹.", "Optical vibrations at Γ, without the longitudinal shift, in cm⁻¹: 78 (×2), 129, 151* (×2), 178*. Those marked * are infrared-active. The lowest one's kinetic energy is 100% I, and the highest one's 81% Ni and 19% I. With the field that a long polar wave brings, the highest frequency in any direction is 182 cm⁻¹.", "For comparison, the crystal was relaxed again and calculated wholly in PBEsol, with a U of 6.2 eV on Ni, without dispersion forces. Its volume there is 1.2% larger. That gives a mean electronic permittivity of 6.46 and a static one of 7.85, with the lowest vibration at 68 cm⁻¹."], "on_the_method": {"caveats": ["Our DFT code calculated the vibrations at Γ and the Born charges in r²SCAN+rVV10, from the forces and the Berry phases with atoms moved, for the relaxed crystal, in its magnetic order. Perturbation theory here doesn't take that functional with spin, so the electronic permittivity is HSE06's, on the same structure. The field's k-mesh was a little too coarse. So the response is corrected by half of the change that PBEsol+U shows from that mesh to a converged one, since HSE06's electronic permittivity changed by about that share in our tests. Uncorrected, its mean is 5.59. In our tests HSE06's electronic permittivity was 5% below the measured one in MnO, and 7 to 25% below PBEsol+U's in four oxides."]}}, "run_times": {"this_calculation": ["Our DFT code, r²SCAN+rVV10 single point (6 atoms, 64 k-points, spin-polarised): 15 s on 4 vCPUs (AMD EPYC).", "Our DFT code, r²SCAN+rVV10 relaxation (6 atoms, 64 k-points, spin-polarised, 9 steps): 98 s on 4 vCPUs (AMD EPYC).", "Our DFT code, r²SCAN+rVV10 relaxation (6 atoms, 256 k-points, spin-polarised, 2 steps): 11 s on 16 vCPUs (AMD EPYC).", "Our DFT code, r²SCAN+rVV10 single point with band energies (6 atoms, 256 k-points, bands at 49 k-points, spin-polarised): 10 s on 16 vCPUs (AMD EPYC).", "Our DFT code, r²SCAN+rVV10 single point with band energies, 2 runs (6 atoms, 256 k-points, spin-polarised): 29 s (bands at 22 k-points) and 29 s (bands at 15 k-points) on 4 vCPUs (AMD EPYC).", "Our DFT code, r²SCAN+rVV10 finite-difference Γ-point phonons with their ground state (6 atoms, 128 k-points, spin-polarised): 2.6 min on 16 vCPUs (AMD EPYC).", "Our DFT code, r²SCAN+rVV10 single point with Berry-phase polarisation, 4 runs (6 atoms, 10×10×10 k-mesh, spin-polarised): 48 s to 7.3 min each on 16 vCPUs, summing to 11 min.", "Our DFT code, HSE06 single point (6 atoms, 64 k-points, spin-polarised): 74 s on 16 vCPUs (AMD EPYC).", "Our DFT code, HSE06 DFPT permittivity and Born charges with their ground state (6 atoms, 64 k-points, spin-polarised): 16 min on 32 vCPUs (Intel Xeon).", "Our DFT code, PBEsol+U single point, 2 runs (6 atoms, spin-polarised): 4 s (64 k-points) and 8 s (256 k-points) on 4 vCPUs (AMD EPYC).", "Our DFT code, PBEsol+U single point with band energies, 8 runs (6 atoms, 256 k-points, spin-polarised): from 9 s (bands at 12 k-points) to 14 s (bands at 53 k-points) on 4 vCPUs (AMD EPYC), summing to 90 s.", "Our DFT code, PBEsol+U DFPT permittivity and Born charges with their ground state (6 atoms, 64 k-points, spin-polarised): 1.8 min on 4 vCPUs (AMD EPYC).", "Our DFT code, PBEsol+U DFPT permittivity and Born charges with their ground state (6 atoms, 128 k-points, 128-point k-mesh for the field's response in a reduced basis, spin-polarised): 2.1 min on 16 vCPUs (Intel Xeon).", "Our DFT code, PBEsol+U relaxation, 2 runs (6 atoms, spin-polarised): 21 s (64 k-points, 9 steps) and 26 s (256 k-points, 4 steps) on 4 vCPUs (AMD EPYC).", "Our DFT code, PBEsol+U DFPT Γ-point phonons, permittivity and Born charges with their ground state (6 atoms, 128 k-points, 128-point k-mesh for the field's response in a reduced basis, spin-polarised): 2.3 min on 16 vCPUs (AMD EPYC).", "Together these used 15 vCPU-hours."]}}